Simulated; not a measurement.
{"property": "capture of carriers at a defect's level", "host": "monoclinic ZrO₂", "formula": "ZrO2", "space_group": "P2_1/c", "defect": "Li on a site of Zr", "symbol": "Li_Zr", "level": "(-2/-3)", "series": ["Capture at the levels of Li_Zr in monoclinic ZrO₂", "Capture at the (-2/-3) level of Li_Zr in monoclinic ZrO₂, alone and with a neighbouring defect", "Capture at the (-2/-3) level of defects on a site of Zr in monoclinic ZrO₂", "Capture at the (-2/-3) level of Li on a cation's site, in several hosts"], "method": "Every value is calculated by DFT, and not measured, in our plane-wave PAW DFT code. Each is under its method's name: the screened hybrid HSE06; DD-r²SCAN, which is r²SCAN with a share of 1/ε∞ = 0.206 of unscreened exact exchange; the middle-range hybrid HISS; or plain r²SCAN, whose gap is too narrow. The cell has 144 sites, on r²SCAN's lattice, with one mean-value k-point and smooth cutoffs centred on 510 eV (HSE06 and HISS) and 540 eV (DD-r²SCAN and r²SCAN). Each charge's start came from a search of many sites, shapes and spins in r²SCAN and HSE06. HSE06 relaxed those starts. To find two states that a downhill path joins, one charge's structure is then given the other charge and relaxed. Each method relaxed both states at those spins, and followed each along the line through the minima, with closed shells kept unpolarised. Lower electronic states were searched for at both minima's structures, and not at the other points. The points take a looser SCF tolerance than the default, which moved a test's energy by under 0.2 meV. Where the carrier leaves its orbital on the defect, the difference of the two curves is extended as a straight line. Levels have Kumagai and Oba's correction (Phys. Rev. B 89, 195205), and count from that method's own band edges. The ions beyond the cell are added, as a second vibration that a point charge displaces, to the relaxation energies, Huang–Rhys factors, light, barriers and cross-sections. Cross-sections follow Alkauskas, Yan and Van de Walle (Phys. Rev. B 90, 075202), on each method's anharmonic curves. All take HSE06's electron–phonon coupling with the bands within 26 meV of the edge, uncorrected for the cell's charge, and a point charge's Sommerfeld factor at HSE06's harmonic mean mass. That analysis is by our own code. There is no spin–orbit coupling, dispersion term, vibrational entropy or narrowing of the gap by vibrations.", "lab_check": {"result": "This kind missed most of the marks that were set before it was compared with measurements. Only its levels passed. The figures are HSE06's, mostly for Si, Ge and GaN, and no gate oxide or silicon nitride was checked.", "levels": "Passed in HSE06 and DD-r²SCAN, and missed in the other two. 55 of 57 were found, and missed by 0.13 eV on average (10% of the gap), and by up to 0.67. DD-r²SCAN's missed by 0.13, HISS's by 0.18 and r²SCAN's by 0.28. Differences within a host missed by 0.14 eV, which is 90% of their mean size, though those over 0.2 eV had the right sign in 93% of pairs. The only three in oxides (Ga₂O₃ and ZnO) were all about 0.4 eV too shallow (34 to 71% of their depth). HSE06's gaps of GaN and AlN are 8% too narrow, and the other hybrids' 5 to 16% too wide. Oxides' gaps may be further off.", "relaxation_energies": "Missed. 20 were too large by 0.17 eV on average (53% of the measured mean), as an offset and not a factor, and the other hybrids' were larger still. In GaN about 0.07 eV of that comes from how the measured ones are defined. Changes within a host were good to 28%, and those over 0.1 eV had the right sign in 96% of pairs. Ten phonon energies were 37% too low, largely as they leave out the ions beyond the cell.", "light": "Missed. All 16 energies were too low, by 0.45 eV on average (17%; DD-r²SCAN's missed by 12% and HISS's by 11%) and by up to 1.3 in ZnO, though changes over 0.2 eV within a host all had the right sign. Ten widths in GaN were within 11% on average, but their order was unreliable.", "cross_sections": "Missed badly. 30 of 44 got a value. The 16 that release under three times their relaxation energy were off by a median factor of 10, and by up to 10⁵. The other 14 were off by a median factor of about 6,000, and by up to 10¹⁰ or more, nearly all too low, as were all 7 at attractive centres.", "barriers": "Missed. The cross-sections' own had a value for only 11, which missed by 0.02 eV on average, or as much as their size. Of the 16 classical barriers on the curves, 8 were under 0.1 eV, and the rest were 0.12 to 2.3 eV. So a high barrier or a small cross-section here doesn't show that the real capture is slow."}, "known_error": "A random sample, of 69 levels of 25 defects, was repeated in HSE06 in a cell about twice as large, at one k-point. In gaps over 2 eV the levels moved by 0.3% of the gap on average, the relaxation energies by 1.5% of their mean and the barriers by 5% of theirs. In narrower gaps those were 1.3%, 7% and 27%, the last mostly in a few cases. Cross-sections typically moved under twofold, but at worst by over 10⁵ (in Ge). By the later, fuller set of those repeats, about one in nine distances between the minima, and one in seven Huang–Rhys factors, moved by 10% or more. Searching 26 crossings in all coordinates changed their barriers by about 20% of their mean, and lowered 5 by over 0.1 eV. In a small cell, VASP's HSE06 repeated 172 sums of the two relaxation energies to 0.3% of their mean in the wider gaps, and to 0.5% in the narrower. In one more it ended in another electronic state, and was 55% higher. A barrier that rests on an extended curve is rough. Searching 47 defects again, with three times the random moves, found a state that was over 0.1 eV lower at 5 of their 154 stable charges (3%), all in oxides.", "definitions": "Q is the mass-weighted distance along the straight line from the higher charge's minimum (x = 0) to the lower's (x = 1). A charge's relaxation energy is its energy at the other's structure above its own minimum. Its phonon energy is from the cell's curvature along Q about that minimum, and its Huang–Rhys factor counts the phonons in its relaxation. A barrier on the curves is the least classical energy at which the two states meet, with the carrier at its band's edge. Tunnelling or a crossing off the line can make a real activation energy far lower, and a repulsive centre's field adds to it. Marcus's is (released − λ)²/4λ, for the mean relaxation energy λ, where the two are within twofold. A capture is inverted if it releases more than the final charge's relaxation energy. Light's energies are vertical ones, between the level and that band's edge. They're given where they lie in the gap and both charges keep the carrier on the defect, and don't show that it glows. A width is at half height, for a Gaussian. It takes one vibration along the line for all those in the cell, and so is narrower than they would give wherever soft and stiff ones both take part. A cross-section is for direct capture by many phonons alone, into one final structure, and is the coefficient over √(3kT/m), with the density-of-states mass. It leaves out capture through excited or hydrogen-like states, other vibrations, Auger capture and light, so a real one can be far larger. The carrier is taken to be in its band, though many oxides trap holes by themselves. A host's atom between the sites, with an empty site beside it, has sometimes just swung aside by about 1 Å, with its bonds whole. A small v is a vacancy.", "notes_with_values_in_HSE06_unless_they_name_another_method": ["In this host HSE06 traps a hole with no defect, about 0.18 eV from its band's edge. So a defect binds one only by as much as its level is deeper than that.", "Some of these results are doubtful; see the notes after them."], "band_gap_eV": {"HSE06": 5.29, "DD-r²SCAN": 6.01, "HISS": 6.14, "r²SCAN": 4.15}, "level_above_valence_band_eV": {"HSE06": 1.32, "DD-r²SCAN": 1.76, "HISS": 1.93, "r²SCAN": 0.61}, "distance_between_the_minima_u½Å": {"HSE06": 2.45, "DD-r²SCAN": 2.46, "HISS": 2.5, "r²SCAN": 2.19}, "longest_move_of_an_atom_Å": {"HSE06": 0.29, "DD-r²SCAN": 0.28, "HISS": 0.33, "r²SCAN": 0.2}, "part_of_each_relaxation_energy_from_ions_beyond_the_cell_eV": 0.27, "states": [{"charge": -2, "net_spin_μB": 1, "structure_in_HSE06": "One Li lies 0.30 Å from a 7-fold site of Zr, with 5 O at 1.92 to 2.27 Å.", "relaxation_is_a_rough_one_from_an_extended_curve_in": "HSE06, DD-r²SCAN and r²SCAN", "relaxation_energy_eV": {"HSE06": 1.25, "DD-r²SCAN": 1.42, "HISS": 1.6, "r²SCAN": 0.8}, "phonon_energy_meV": {"HSE06": 39, "DD-r²SCAN": 40, "HISS": 42, "r²SCAN": 34}, "Huang_Rhys_factor": {"HSE06": 28.0, "DD-r²SCAN": 32.0, "HISS": 35.0, "r²SCAN": 18.0}}, {"charge": -3, "net_spin_μB": 0, "structure_in_HSE06": "One Li lies on a 7-fold site of Zr, with 4 O at 1.94 to 2.45 Å.", "relaxation_energy_eV": {"HSE06": 1.53, "DD-r²SCAN": 1.57, "HISS": 1.68, "r²SCAN": 1.25}, "phonon_energy_meV": {"HSE06": 45, "DD-r²SCAN": 46, "HISS": 47, "r²SCAN": 44}, "Huang_Rhys_factor": {"HSE06": 31.0, "DD-r²SCAN": 31.0, "HISS": 33.0, "r²SCAN": 25.0}}], "electron_capture": {"reaction": "Li_Zr(-2) + e⁻ → Li_Zr(-3)", "centre": "repulsive", "energy_released_eV": {"HSE06": 3.97, "DD-r²SCAN": 4.25, "HISS": 4.21, "r²SCAN": 3.54}, "Marcus's_barrier_eV": {"HSE06": 1.2, "DD-r²SCAN": 1.26, "HISS": 1.01, "r²SCAN": 1.55}, "emitted_light_eV": {"HSE06": 2.45, "DD-r²SCAN": 2.67, "HISS": 2.53, "r²SCAN": 2.29}, "its_width_at_0_K_eV": {"HSE06": 0.63, "DD-r²SCAN": 0.64, "HISS": 0.66, "r²SCAN": 0.61}, "absorbed_light_that_frees_the_carrier_eV": {"HISS": 5.8}, "doubts_on_the_cross_section": "The coupling along the line is very weak, as it is where symmetry forbids it, so other vibrations, or a band just past the edge, may carry the capture.", "direct_multiphonon_cross_section_at_300_K_cm²": {"HSE06": "under 1e-24", "DD-r²SCAN": "under 1e-24", "HISS": "under 1e-24", "r²SCAN": "under 1e-24"}, "in_HSE06": {"coupling_eV_per_u½Å": 0.0011, "coupling_taken_at": "Li_Zr(-2)", "Sommerfeld_factor_at_300_K": 0.00028}}, "hole_capture": {"reaction": "Li_Zr(-3) + h⁺ → Li_Zr(-2)", "centre": "attractive", "energy_released_eV": {"HSE06": 1.32, "DD-r²SCAN": 1.76, "HISS": 1.93, "r²SCAN": 0.61}, "barrier_rests_on_an_extended_curve_in": "HSE06, DD-r²SCAN, HISS and r²SCAN", "barrier_on_the_curves_eV": {"HSE06": 0.0, "DD-r²SCAN": 0.02, "HISS": 0.02, "r²SCAN": 0.01}, "Marcus's_barrier_eV": {"HSE06": 0.0, "DD-r²SCAN": 0.01, "HISS": 0.01, "r²SCAN": 0.04}, "emitted_light_eV": {"HISS": 0.33}, "absorbed_light_that_frees_the_carrier_eV": {"HSE06": 2.84, "DD-r²SCAN": 3.34, "HISS": 3.61, "r²SCAN": 1.86}, "doubts_on_the_cross_section": "A value over 1.3e-14 cm² passes what s-wave scattering allows at 300 K, so it only shows that the capture is very fast.", "direct_multiphonon_cross_section_at_300_K_cm²": {"HSE06": 2.9e-12, "DD-r²SCAN": 1.5e-12, "HISS": 1.6e-12, "r²SCAN": 1.8e-12}, "its_range_among_the_hybrids_in_decades": 0.3, "in_HSE06": {"coupling_eV_per_u½Å": 0.057, "coupling_taken_at": "Li_Zr(-2)", "Sommerfeld_factor_at_300_K": 39.0, "coefficient_at_300_K_cm³_per_s": 1.8e-05, "cross_section_cm²": {"150 K": 6.2e-12, "450 K": 1.7e-12}, "its_activation_energy_near_300_K_eV": -0.03}}, "agreement_between_methods": {"the_level_lies": {"in the gap's lower half": "HSE06, DD-r²SCAN, HISS and r²SCAN"}, "the_lower_barrier_on_the_curves_is": {"the hole's": "HSE06, DD-r²SCAN, HISS and r²SCAN"}, "the_electron's_capture_is": {"inverted": "HSE06, DD-r²SCAN, HISS and r²SCAN"}, "the_hole's_capture_is": {"inverted": "HSE06, DD-r²SCAN and HISS", "not inverted": "r²SCAN"}, "range_of_λ_among_the_hybrids_as_percent_of_its_mean": 16}, "atoms_in_HSE06": {"orbital_that_takes_the_carrier": "By Löwdin's projections at x = 0.5 and one k-point, which can make like atoms differ, it has 70% on O3 (mostly p) and 5% on O8 (mostly p), and 3% on the half of the atoms that is furthest from the defect.", "bonds_and_near_distances_that_change_most_Å_from_-2_to_-3": ["O4–Li1 2.243 → 2.546", "Zr2–O3 2.172 → 1.960", "Zr1–O3 2.228 → 2.038", "O5–Li1 2.272 → 2.451", "O3–Li1 2.175 → 2.000", "Zr2–O10 2.212 → 2.341"], "columns": "atom | place at x = 0, in Å from the defect's middle | move to x = 1, in Å | moments at x = 0 and 1, in μB | Bader charges likewise", "nearest_atoms": ["Li1 | 0.00 0.00 0.00 | -0.15 0.24 0.07 | 0.01 0.00 | 0.91 0.91", "O1 | -1.67 -0.93 -0.20 | -0.01 0.02 0.01 | 0.01 0.00 | -1.32 -1.32", "O2 | -0.67 0.97 -1.81 | 0.01 -0.03 -0.04 | 0.02 0.00 | -1.31 -1.32", "O3 | -1.10 1.65 0.88 | 0.03 0.15 0.02 | 0.83 0.00 | -0.80 -1.32", "O5 | 0.86 -1.33 1.63 | 0.00 -0.01 0.02 | 0.00 0.00 | -1.37 -1.36", "O6 | 1.83 1.42 -0.95 | 0.00 0.01 -0.01 | 0.00 0.00 | -1.37 -1.37", "Zr1 | -0.25 2.40 2.80 | -0.06 -0.05 -0.09 | 0.01 0.00 | 2.71 2.71", "Zr2 | -2.86 2.89 0.56 | 0.14 -0.07 0.03 | 0.01 0.00 | 2.71 2.69", "O10 | -3.93 3.91 -1.08 | 0.01 -0.01 -0.02 | 0.00 0.00 | -1.40 -1.40"]}, "curves_in_HSE06": {"columns": "x | Q in u½Å | the cell's energy in eV above its own minimum, of Li_Zr(-2) | of Li_Zr(-3). Brackets mark a point that the curve leaves out, as one charge's electrons are changing their state there or before it, and a dash one that wasn't obtained.", "points": ["-1.56 | -3.81 | 2.610 | 6.925", "-0.75 | -1.83 | 0.598 | 3.481", "-0.36 | -0.88 | 0.140 | 2.211", "0.00 | 0.00 | 0.000 | 1.255", "0.25 | 0.61 | 0.068 | 0.732", "0.50 | 1.22 | 0.268 | 0.338", "0.75 | 1.83 | 0.572 | 0.088", "1.00 | 2.45 | (0.824) | 0.000", "1.32 | 3.22 | (1.019) | 0.157", "1.62 | 3.95 | (1.471) | 0.619", "1.91 | 4.67 | – | 1.421", "2.20 | 5.39 | – | 2.623"]}, "host_crystal": {"primitive_cell_Å": ["5.1534 0.0000 -0.0098", "0.0000 5.2249 0.0000", "-0.8617 0.0000 5.2606"], "supercell_matrix": [[-1, -2, -1], [1, -2, 1], [-2, 1, 1]], "nearest_image_Å": 12.5, "means_over_directions_in_r²SCAN": {"optical_permittivity": 4.86, "static_permittivity": 20.1, "mean_longitudinal_optical_phonon_meV": 87}, "masses_of_one_band_and_valley_in_HSE06": {"electron": {"density_of_states": 3.1, "harmonic_mean": 1.4}, "hole": {"density_of_states": 3.3, "harmonic_mean": 2.6}}}, "notes_on_the_results": {"notes_with_values_in_HSE06_unless_they_name_another_method": ["Li_Zr(-2) is never the lowest charge (a negative U), by at least 0.40 eV: -1 and -3 are equal at 1.71 eV from the valence band's edge."]}, "run_times": ["HSE06 relaxation and search for lower electronic states in our DFT code, 3 runs (144 atoms): 23 to 33 s each on one H200.", "HSE06 in our DFT code: both charges' relaxations, the points of both curves, and the searches for lower electronic states (144 atoms): 159 s on one H200.", "HSE06 relaxation of the perfect supercell, and band edges in the primitive cell, in our DFT code (144 atoms): 16 s on one H200.", "HSE06 electron–phonon couplings with the band edges in our DFT code (144 atoms): 120 s on one H200.", "DD-r²SCAN in our DFT code: both charges' relaxations, the points of both curves, and the searches for lower electronic states (144 atoms): 235 s on one H200.", "DD-r²SCAN relaxation of the perfect supercell, and band edges in the primitive cell, in our DFT code (144 atoms): 24 s on one H200.", "HISS in our DFT code: both charges' relaxations, the points of both curves, and the searches for lower electronic states (144 atoms): 235 s on one H200.", "HISS relaxation of the perfect supercell, and band edges in the primitive cell, in our DFT code (144 atoms): 33 s on one H200.", "r²SCAN in our DFT code: both charges' relaxations, the points of both curves, and the searches for lower electronic states (144 atoms): 1,387 s on 32 vCPUs (Intel Xeon).", "r²SCAN relaxation of the perfect supercell, and band edges in the primitive cell, in our DFT code (144 atoms): 12 s on 32 vCPUs (AMD EPYC)."]}